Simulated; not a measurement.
{"formula": "Cs4Pb3Cl10", "space_group": "I4/mmm", "property": "spin–orbit splittings at the band edges", "method": {"name": "r²SCAN with spin–orbit coupling", "program": "dft", "known_error": "In our tests on 11 semiconductors with no atom heavier than tellurium, r²SCAN's split-off energies were typically 5% under the measured ones (in Carrier and Wei, arXiv:cond-mat/0403409), while its gaps are usually too narrow, and its spin splittings have had only one test against measurement (Sakano et al., arXiv:1205.3005)."}, "notes": ["The bands, and so the gap, were made self-consistent with spin–orbit coupling, with no atom moved.", "The crystal has an inversion, which with time reversal keeps every level twofold, so no band's spins are split.", "Coordinates of k are in the reciprocal axes of the conventional cell.", "The remaining notes are on the crystal's structure and ground state.", "Without spin–orbit coupling, the gap in r²SCAN+rVV10 of a halide of Tl or Pb is typically about 10% too narrow.", "With spin–orbit coupling a gap in r²SCAN+rVV10 is usually too narrow, so it needn't be nearer the real one than the gap without."], "structure": {"cell": {"a": 5.616, "c": 39.421}, "sites": [["Cs", "4e", 0, 0, 0.3005], ["Cs", "4e", 0, 0, 0.4312], ["Pb", "2a", 0, 0, 0], ["Pb", "4e", 0, 0, 0.1439], ["Cl", "4c", 0, 0.5, 0], ["Cl", "4e", 0, 0, 0.0714], ["Cl", "4e", 0, 0, 0.2151], ["Cl", "8g", 0, 0.5, 0.1393]], "relaxed_in": "r²SCAN+rVV10", "starting_structure": "a calculated one from the Alexandria database"}, "values": {"r²SCAN_gap_without_the_coupling_eV": 2.63, "r²SCAN_gap_with_the_coupling_eV": 1.54, "valence_top_at": "zone-boundary point k = (0.5, 0.5, 0)", "conduction_bottom_at": "zone-boundary point k = (0.5, 0.5, 0)", "valence_spin_splitting_meV": 0, "valence_spin_splitting_coefficient_α_eV_Å": 0, "conduction_spin_splitting_meV": 0, "conduction_spin_splitting_coefficient_α_eV_Å": 0}, "ground_state": {"method": "r²SCAN+rVV10", "program": "dft", "energy_above_hull_meV_per_atom": 25, "magnetic_order": "none"}, "notes_on_the_results": {"notes": ["Without the coupling, neither edge is a threefold level that lies clear of the other bands, so no split-off energy is given."]}, "run_times": {"this_property": ["r²SCAN single point, 2 runs (17 atoms): 14 s (25 k-points) and 28 s (81 k-points) on 4 vCPUs (Intel Xeon).", "r²SCAN single point with band energies (17 atoms, 25 k-points, bands at 30 k-points): 4 s on 16 vCPUs (AMD EPYC).", "r²SCAN single point with band energies, 3 runs (17 atoms, 25 k-points): from 17 s (bands at 5 k-points) to 26 s (bands at 7 k-points) on 4 vCPUs (Intel Xeon), summing to 67 s.", "r²SCAN+SOC single point with band energies (17 atoms, 25 k-points, with a search for the band edges over many further k-points): 31 s on 16 vCPUs (Intel Xeon).", "Together these used 17 vCPU-minutes."]}}